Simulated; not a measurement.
{"series": "Ions by the loss of SH from Si(SH)ₙ, in the gas", "what_changes": "the number of SH ligands, n", "about": "These values are gathered from the members' own records, and the series may have further members that aren't given here. A pair of members is compared in the methods that have both. The methods disagree on it if two put it in opposite orders, each by more than any stated margin, and it's otherwise too close to tell if one is within that margin. Signs are counted likewise. A percentage is null where the mean size is within the margin. Agreement between methods doesn't show that they're right.", "quantities": [{"quantity": "the threshold at 0 K of dissociative attachment, with the electron on what is lost, in eV", "methods_and_checks": ["A threshold is the least energy that an electron has to bring for the parts at rest, with no barrier or resonance calculated, and a negative one means that the step gives out energy. Single points in PySCF, in a triple-zeta basis with diffuse functions (quadruple zeta for CCSD(T)), on ωB97X-D3(BJ) structures, with a shared spin–orbit shift and, unless the value is vertical, zero-point energy. A member may never have been made. Each ion has the lowest form that any start reached. Other isomers weren't searched for, and may lie lower. Thresholds of attachment aren't checked against measurements."], "members": [{"member": "e⁻ + Si(SH)2 → Si(SH) + SH⁻", "ωB97M-V": 1.34, "PBE0-D3(BJ)": 1.34, "r²SCAN-D4": 1.27, "B2GP-PLYP-D3(BJ)": 1.33, "CCSD(T)": 1.27}, {"member": "e⁻ + Si(SH)3 → Si(SH)2 + SH⁻", "ωB97M-V": -0.45, "PBE0-D3(BJ)": -0.09, "r²SCAN-D4": -0.08, "B2GP-PLYP-D3(BJ)": -0.23, "CCSD(T)": -0.37}, {"member": "e⁻ + Si(SH)4 → Si(SH)3 + SH⁻", "ωB97M-V": 1.48, "PBE0-D3(BJ)": 1.41, "r²SCAN-D4": 1.29, "B2GP-PLYP-D3(BJ)": 1.45, "CCSD(T)": 1.45}], "agreement": {"margin": 0.05, "all methods": {"on_each_member's_sign": {"agree": 3, "disagree": 0}, "on_each_pair's_order": {"agree": 2, "disagree": 0, "too_close_to_tell": 1}}, "PBE0-D3(BJ) against ωB97M-V": {"on_each_member's_sign": {"agree": 3, "disagree": 0}, "on_each_pair's_order": {"agree": 3, "disagree": 0}, "mean_difference": 0.0967, "mean_absolute_difference_as_percent_of_the_mean_size": 13.1, "mean_absolute_difference_in_changes_between_members_as_percent_of_their_mean_size": 22.3}, "r²SCAN-D4 against ωB97M-V": {"on_each_member's_sign": {"agree": 3, "disagree": 0}, "on_each_pair's_order": {"agree": 2, "disagree": 0, "too_close_to_tell": 1}, "mean_difference": 0.0367, "mean_absolute_difference_as_percent_of_the_mean_size": 19.3, "mean_absolute_difference_in_changes_between_members_as_percent_of_their_mean_size": 29.0}, "B2GP-PLYP-D3(BJ) against ωB97M-V": {"on_each_member's_sign": {"agree": 3, "disagree": 0}, "on_each_pair's_order": {"agree": 3, "disagree": 0}, "mean_difference": 0.06, "mean_absolute_difference_as_percent_of_the_mean_size": 8.0, "mean_absolute_difference_in_changes_between_members_as_percent_of_their_mean_size": 13.0}, "CCSD(T) against ωB97M-V": {"on_each_member's_sign": {"agree": 3, "disagree": 0}, "on_each_pair's_order": {"agree": 3, "disagree": 0}, "mean_difference": -0.00667, "mean_absolute_difference_as_percent_of_the_mean_size": 5.5, "mean_absolute_difference_in_changes_between_members_as_percent_of_their_mean_size": 7.8}}}, {"quantity": "the threshold at 0 K of dissociative ionisation, in eV", "methods_and_checks": ["A threshold is the least energy that an electron has to bring for the parts at rest, with no barrier or resonance calculated, and a negative one means that the step gives out energy. Single points in PySCF, in a triple-zeta basis with diffuse functions (quadruple zeta for CCSD(T)), on ωB97X-D3(BJ) structures, with a shared spin–orbit shift and, unless the value is vertical, zero-point energy. A member may never have been made. Each ion has the lowest form that any start reached. Other isomers weren't searched for, and may lie lower. The check that follows covers only the members that are marked as within it. On 16 measured thresholds of dissociative ionisation (of halomethanes, three hydrides and three carbonyls), ωB97M-V is off by a mean of 0.25 eV (2.1%), which passes the limit of 3% that was set beforehand, as do its trends."], "members": [{"member": "e⁻ + Si(SH)3 → Si(SH)2⁺ + SH + 2 e⁻", "ωB97M-V": 10.53, "PBE0-D3(BJ)": 10.65, "r²SCAN-D4": 10.58, "B2GP-PLYP-D3(BJ)": 10.54, "CCSD(T)": 10.6}, {"member": "e⁻ + Si(SH)4 → Si(SH)3⁺ + SH + 2 e⁻", "ωB97M-V": 10.33, "PBE0-D3(BJ)": 10.36, "r²SCAN-D4": 10.27, "B2GP-PLYP-D3(BJ)": 10.27, "CCSD(T)": 10.36}], "agreement": {"margin": 0.05, "all methods": {"on_each_member's_sign": {"agree": 2, "disagree": 0}, "on_each_pair's_order": {"agree": 1, "disagree": 0}}, "PBE0-D3(BJ) against ωB97M-V": {"on_each_member's_sign": {"agree": 2, "disagree": 0}, "on_each_pair's_order": {"agree": 1, "disagree": 0}, "mean_difference": 0.075, "mean_absolute_difference_as_percent_of_the_mean_size": 0.7, "mean_absolute_difference_in_changes_between_members_as_percent_of_their_mean_size": 45.0}, "r²SCAN-D4 against ωB97M-V": {"on_each_member's_sign": {"agree": 2, "disagree": 0}, "on_each_pair's_order": {"agree": 1, "disagree": 0}, "mean_difference": -0.005, "mean_absolute_difference_as_percent_of_the_mean_size": 0.5, "mean_absolute_difference_in_changes_between_members_as_percent_of_their_mean_size": 55.0}, "B2GP-PLYP-D3(BJ) against ωB97M-V": {"on_each_member's_sign": {"agree": 2, "disagree": 0}, "on_each_pair's_order": {"agree": 1, "disagree": 0}, "mean_difference": -0.025, "mean_absolute_difference_as_percent_of_the_mean_size": 0.3, "mean_absolute_difference_in_changes_between_members_as_percent_of_their_mean_size": 35.0}, "CCSD(T) against ωB97M-V": {"on_each_member's_sign": {"agree": 2, "disagree": 0}, "on_each_pair's_order": {"agree": 1, "disagree": 0}, "mean_difference": 0.05, "mean_absolute_difference_as_percent_of_the_mean_size": 0.5, "mean_absolute_difference_in_changes_between_members_as_percent_of_their_mean_size": 20.0}}}, {"quantity": "the threshold at 0 K of dissociative attachment, with the electron on what remains, in eV", "methods_and_checks": ["A threshold is the least energy that an electron has to bring for the parts at rest, with no barrier or resonance calculated, and a negative one means that the step gives out energy. Single points in PySCF, in a triple-zeta basis with diffuse functions (quadruple zeta for CCSD(T)), on ωB97X-D3(BJ) structures, with a shared spin–orbit shift and, unless the value is vertical, zero-point energy. A member may never have been made. Each ion has the lowest form that any start reached. Other isomers weren't searched for, and may lie lower. Thresholds of attachment aren't checked against measurements."], "members": [{"member": "e⁻ + Si(SH)3 → Si(SH)2⁻ + SH", "ωB97M-V": 1.19, "PBE0-D3(BJ)": 1.29, "r²SCAN-D4": 1.28, "B2GP-PLYP-D3(BJ)": 1.26, "CCSD(T)": 1.15}, {"member": "e⁻ + Si(SH)4 → Si(SH)3⁻ + SH", "ωB97M-V": 1.38, "PBE0-D3(BJ)": 1.45, "r²SCAN-D4": 1.43, "B2GP-PLYP-D3(BJ)": 1.43, "CCSD(T)": 1.37}], "agreement": {"margin": 0.05, "all methods": {"on_each_member's_sign": {"agree": 2, "disagree": 0}, "on_each_pair's_order": {"agree": 1, "disagree": 0}}, "PBE0-D3(BJ) against ωB97M-V": {"on_each_member's_sign": {"agree": 2, "disagree": 0}, "on_each_pair's_order": {"agree": 1, "disagree": 0}, "mean_difference": 0.085, "mean_absolute_difference_as_percent_of_the_mean_size": 6.6, "mean_absolute_difference_in_changes_between_members_as_percent_of_their_mean_size": 15.8}, "r²SCAN-D4 against ωB97M-V": {"on_each_member's_sign": {"agree": 2, "disagree": 0}, "on_each_pair's_order": {"agree": 1, "disagree": 0}, "mean_difference": 0.07, "mean_absolute_difference_as_percent_of_the_mean_size": 5.4, "mean_absolute_difference_in_changes_between_members_as_percent_of_their_mean_size": 21.1}, "B2GP-PLYP-D3(BJ) against ωB97M-V": {"on_each_member's_sign": {"agree": 2, "disagree": 0}, "on_each_pair's_order": {"agree": 1, "disagree": 0}, "mean_difference": 0.06, "mean_absolute_difference_as_percent_of_the_mean_size": 4.7, "mean_absolute_difference_in_changes_between_members_as_percent_of_their_mean_size": 10.5}, "CCSD(T) against ωB97M-V": {"on_each_member's_sign": {"agree": 2, "disagree": 0}, "on_each_pair's_order": {"agree": 1, "disagree": 0}, "mean_difference": -0.025, "mean_absolute_difference_as_percent_of_the_mean_size": 1.9, "mean_absolute_difference_in_changes_between_members_as_percent_of_their_mean_size": 15.8}}}]}